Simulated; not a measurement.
{"material": "Ni₂B on Si(001)", "family": "metallic compounds on silicon and germanium", "design": {"semiconductor": "Si", "face": "(001)", "contact": "Ni2B"}, "name": "Ni₂B on Si(001)", "semiconductor": "Si", "semiconductor_face": "(001)", "contact": "Ni2B", "contact_structure": "relaxed from COD 1511265", "contact_space_group": "I4/mcm", "spin": "none, so any magnetic order is left out", "terminating_element": null, "segregated_element": null, "method": "Periodic cells of alternating semiconductor and contact, each with two interfaces and its own orientation of the contact, which takes the strain. The learned potential PET-MAD chose each cell's endings and arrangement. Our DFT code then relaxed all but the semiconductor's middle in r²SCAN (PAW, 480 eV). A barrier joins r²SCAN's Fermi level to the bulk's HSE06 band edges through the electrostatic potential in that middle, with spin–orbit coupling in the valence edge. It and the interface energy are means of the cell's two interfaces. The interface energy is against the bulk semiconductor and the strained contact, whose strain energy is the learned potential's, at the chemical potentials given, which are in the middle of any range that is left free, and against the pure element for any added atoms. That with no reservoir has each cell at the potentials that favour it least, of those that the two crystals allow. A relaxation has settled once its forces are under 0.12 eV/Å and the next step promises under 0.03 eV, or once they are under 0.35 eV/Å and two steps have gained under 0.03 eV.", "check_against_measurements": {"summary": "This method failed its comparison with measurements on such contacts. Against published barriers of 12 compound contacts on Si and Ge, half of them sputtered nitrides and most with one reading, it was 0.30 eV off (root mean square). The difference between two contacts was 0.36 eV off, which is worse than the 0.26 eV of predicting none, and had the right sign in only 7 of 18 pairs that differ by 0.2 eV or more. Three of the nitrides, including the worst miss, had an amorphous layer at the interface, which the calculation lacks, but it fails without them too. SiGe and interface energies are unchecked. So these values are this method's, and aren't known to be a real contact's.", "properties": {}}, "notes": ["every interface is clean and at 0 K; the search lets the outer 3 to 4 Å of each crystal mix, which for a reactive metal can take up most or all of the contact, as that may be only 11 Å thick", "the search is short and can miss the lowest arrangement, and the barriers have no image lowering or band bending", "the k-mesh is shifted to leave out the zone's centre, so states at a band's very edge aren't sampled; a negative barrier means that the Fermi level lies in the band, and its size is rough", "VASP supplied the band edges' small steps from the k-mesh to the true extrema, and the spin–orbit shift"], "electron_barrier_eV": 0.55, "hole_barrier_eV": 0.57, "hse06_band_gap_eV": 1.12, "interface_energy_J_per_m2": 0.53, "interface_energy_with_no_reservoir_J_per_m2": 0.85, "values_are": "means over the cells", "cells_without_a_result": 0, "barrier_standard_error_eV": 0.1, "barrier_standard_error_is": "from the 0.14 eV by which such a contact's cells usually scatter", "chemical_potentials_against_the_elements_eV": {"Si": 0.0, "Ni": -0.22, "B": -0.43}, "cells": [{"contact_face": "(001)", "contact_strains_percent": [-1.3, -1.3], "area_angstrom2": 118.4, "formula": "B60Ni144Si123", "electron_barrier_eV": 0.48, "hole_barrier_eV": 0.63, "interface_energy_J_per_m2": 0.81, "depth_of_the_deepest_atom_whose_bonding_differs_from_the_bulks_angstrom": 5.5, "k_mesh": [4, 4, 1], "largest_force_eV_per_angstrom": 0.05, "relaxation_settled": true, "thickest_mixed_layer_angstrom": 1.3, "contact_atoms": 204, "contact_atoms_over_3.6_angstrom_from_the_semiconductors": 141, "structure_from_the_learned_potential": {"lattice_angstrom": [[7.693, 7.693, 0.0], [-7.693, 7.693, 0.0], [4.887, -0.72, 34.82]], "species": ["B", "B", "B", "B", "B", "B", "B", "B", "B", "B", "Ni", "Ni", "Ni", "Ni", "Ni", "Ni", "Ni", "Ni", "Ni", "Ni", "Ni", "Ni", "Ni", "Ni", "Ni", "Ni", "Ni", "Ni", "Ni", "Ni", "B", "B", "B", "B", "B", "B", "B", "B", "B", "B", "Ni", "Ni", "Ni", "Ni", "Ni", "Ni", "Ni", "Ni", "Ni", "Ni", "Ni", "Ni", "Ni", "Ni", "Ni", "Ni", "Ni", "Ni", "Ni", "Ni", "Si", "Si", "Si", "Si", "Si", "Si", "Si", "Si", "Si", "Si", "Si", "Si", "Si", "Ni", "Ni", "Si", "Si", "Si", "Si", "Si", "Si", "Si", "Si", "Si", "Si", "Si", "Si", "Si", "Si", "Si", "Si", "Si", "Si", "Si", "Si", "Si", "Si", "Si", "Si", "Si", "Si", "Si", "Si", "Si", "Si", "Si", "Si", "Si", "Si", "Si", "Si", "Si", "Si", "Si", "Si", "Si", "Si", "Si", "Si", "Si", "Si", "Si", "Si", "Si", "Si", "Si", "Si", "Si", "Si", "Si", "Si", "Si", "Si", "Si", "Si", "Si", "Si", "Si", "Si", "Si", "Si", "Si", "Si", "Si", "Si", "Si", "Si", "Si", "Si", "Si", "Si", "Si", "Si", "Si", "Si", "Si", "Si", "Si", "Si", "Si", "Si", "Si", "Si", "Si", "Si", "Si", "Si", "Si", "Si", "Si", "Si", "Ni", "Ni", "Si", "Si", "Si", "Si", "Si", "Si", "Si", "Si", "Si", "Si", "Si", "Si", "Si", "Si", "Ni", "Ni", "Ni", "Ni", "Ni", "Ni", "Ni", "Ni", "Ni", "Ni", "Ni", "Ni", "Ni", "Ni", "Ni", "Ni", "Ni", "Ni", "Ni", "Ni", "B", "B", "B", "B", "B", "B", "B", "B", "B", "B", "Ni", "Ni", "Ni", "Ni", "Ni", "Ni", "Ni", "Ni", "Ni", "Ni", "Ni", "Ni", "Ni", "Ni", "Ni", "Ni", "Ni", "Ni", "Ni", "Ni", "B", "B", "B", "B", "B", "B", "B", "B", "B", "B", "Ni", "Ni", "Ni", "Ni", "Ni", "Ni", "Ni", "Ni", "Ni", "Ni", "Ni", "Ni", "Ni", "Ni", "Ni", "Ni", "Ni", "Ni", "Ni", "Ni", "B", "B", "B", "B", "B", "B", "B", "B", "B", "B", "Ni", "Ni", "Ni", "Ni", "Ni", "Ni", "Ni", "Ni", "Ni", "Ni", "Ni", "Ni", "Ni", "Ni", "Ni", "Ni", "Ni", "Ni", "Ni", "Ni", "B", "B", "B", "B", "B", "B", "B", "B", "B", "B", "Ni", "Ni", "Ni", "Ni", "Ni", "Ni", "Ni", "Ni", "Ni", "Ni", "Ni", "Ni", "Ni", "Ni", "Ni", "Ni", "Ni", "Ni", "Ni", "Ni"], "cartesian_positions_angstrom": [[3.527, 3.79, -14.093], [3.541, 11.517, -14.098], [-2.625, 8.426, -14.082], [5.068, 8.452, -14.1], [0.457, 2.282, -14.055], [0.454, 9.97, -14.099], [-1.084, 5.343, -14.06], [1.982, 6.879, -14.102], [-1.098, 13.049, -14.096], [-5.708, 6.91, -14.074], [3.789, 7.149, -13.111], [6.346, 7.159, -13.09], [1.756, 11.262, -13.069], [-4.432, 5.615, -13.058], [1.729, 8.678, -13.082], [-0.832, 11.248, -13.071], [-0.842, 8.699, -13.035], [2.272, 5.079, -13.062], [0.697, 13.341, -13.047], [3.815, 9.742, -13.038], [-4.411, 8.177, -13.042], [0.198, 6.602, -13.035], [-2.345, 6.652, -13.016], [4.795, 5.04, -13.035], [-2.925, 10.199, -12.978], [-1.316, 2.004, -12.992], [-2.381, 4.109, -12.954], [-6.959, 8.217, -12.967], [0.165, 4.047, -12.966], [2.226, 2.575, -12.961], [0.462, 10.003, -12.019], [-1.11, 13.03, -12.027], [1.991, 6.878, -12.016], [5.058, 8.447, -11.979], [3.533, 11.531, -11.929], [-5.703, 6.92, -11.932], [-2.601, 8.401, -11.895], [-1.093, 5.324, -11.883], [3.563, 3.776, -11.828], [0.439, 2.279, -11.803], [5.346, 6.631, -11.034], [3.291, 8.1, -11.0], [2.299, 12.865, -10.931], [2.195, 10.311, -10.937], [0.145, 11.789, -10.956], [-1.29, 9.665, -10.903], [0.774, 8.235, -10.938], [0.162, 14.298, -10.915], [3.201, 5.549, -10.927], [-3.936, 7.208, -10.939], [0.742, 5.636, -10.913], [-1.384, 7.029, -10.85], [4.659, 10.169, -10.814], [-2.872, 5.015, -10.74], [-5.993, 8.642, -10.796], [-0.952, 1.006, -10.798], [-2.345, 11.859, -10.821], [-3.736, 9.733, -10.748], [-0.818, 3.565, -10.8], [1.803, 3.484, -10.739], [0.415, 10.074, -9.476], [0.394, 2.206, -9.409], [3.966, 6.858, -9.249], [0.928, 13.099, -9.134], [0.229, 6.995, -9.2], [-1.498, 13.428, -9.135], [-4.323, 5.916, -9.098], [2.9, 9.236, -9.096], [2.035, 5.373, -9.002], [-2.284, 9.75, -8.896], [-4.913, 9.482, -8.894], [-1.998, 2.12, -8.878], [-1.883, 5.887, -8.811], [0.028, 15.251, -8.543], [3.716, 11.306, -8.531], [1.589, 11.357, -7.708], [-5.508, 7.521, -7.705], [5.599, 7.793, -7.604], [2.0, 3.626, -7.486], [-1.951, 11.651, -7.533], [-1.987, 7.834, -7.456], [1.956, 7.64, -7.526], [-1.809, 3.973, -7.424], [0.032, -0.016, -6.224], [0.092, 3.828, -6.094], [3.845, 11.539, -6.189], [-3.856, 7.69, -6.049], [-3.818, 11.565, -6.108], [3.826, 7.682, -6.063], [-0.005, 7.727, -6.137], [-0.07, 11.523, -6.087], [0.0, 1.923, -4.76], [0.0, 5.77, -4.76], [-3.846, 5.77, -4.76], [-3.846, 9.616, -4.76], [3.846, 5.77, -4.76], [3.846, 9.616, -4.76], [0.0, 9.616, -4.76], [0.0, 13.462, -4.76], [-5.77, 5.77, -3.4], [1.923, 1.923, -3.4], [-1.923, 1.923, -3.4], [-1.923, 5.77, -3.4], [-1.923, 9.616, -3.4], [5.77, 5.77, -3.4], [1.923, 5.77, -3.4], [1.923, 9.616, -3.4], [-5.77, 7.693, -2.04], [1.923, 3.846, -2.04], [-1.923, 3.846, -2.04], [-1.923, 7.693, -2.04], [-1.923, 11.539, -2.04], [5.77, 7.693, -2.04], [1.923, 7.693, -2.04], [1.923, 11.539, -2.04], [3.846, 11.539, -0.68], [-3.846, 7.693, -0.68], [0.0, 0.0, -0.68], [0.0, 3.846, -0.68], [0.0, 7.693, -0.68], [0.0, 11.539, -0.68], [3.846, 3.846, -0.68], [3.846, 7.693, -0.68], [-3.846, 5.77, 0.68], [-3.846, 9.616, 0.68], [0.0, 1.923, 0.68], [0.0, 5.77, 0.68], [0.0, 9.616, 0.68], [0.0, 13.462, 0.68], [3.846, 5.77, 0.68], [3.846, 9.616, 0.68], [-1.923, 1.923, 2.04], [-1.923, 5.77, 2.04], [1.923, 13.462, 2.04], [-5.77, 9.616, 2.04], [1.923, 5.77, 2.04], [1.923, 9.616, 2.04], [-1.923, 9.616, 2.04], [5.77, 5.77, 2.04], [-1.923, 3.846, 3.4], [-1.923, 7.693, 3.4], [-5.77, 7.693, 3.4], [1.923, 3.846, 3.4], [1.923, 7.693, 3.4], [1.923, 11.539, 3.4], [-1.923, 11.539, 3.4], [5.77, 7.693, 3.4], [0.0, 0.0, 4.76], [0.0, 3.846, 4.76], [-3.846, 3.846, 4.76], [-3.846, 7.693, 4.76], [3.846, 3.846, 4.76], [3.846, 7.693, 4.76], [0.0, 7.693, 4.76], [0.0, 11.539, 4.76], [-0.06, 1.926, 6.129], [-0.006, 5.762, 6.119], [-3.88, 5.776, 6.067], [-3.868, 9.632, 6.086], [4.021, 5.77, 6.137], [3.805, 9.579, 6.223], [-0.024, 9.622, 6.119], [-0.033, 13.457, 6.125], [1.988, 5.015, 7.185], [1.877, 2.636, 7.307], [-5.785, 6.006, 7.404], [-1.966, 9.644, 7.454], [-2.132, 5.64, 7.602], [1.76, 9.435, 7.656], [5.794, 9.521, 7.646], [-1.577, 13.483, 7.898], [3.926, 5.737, 8.384], [-0.05, 5.839, 8.424], [-1.796, 7.758, 8.868], [-1.677, 3.736, 9.081], [-2.036, 11.378, 9.102], [-4.586, 9.723, 9.229], [6.731, 7.792, 9.162], [0.667, 7.892, 9.249], [2.108, 12.371, 9.275], [4.238, 7.778, 9.332], [3.654, 10.344, 9.372], [-3.592, 6.099, 9.421], [-5.731, 7.523, 9.321], [1.975, 5.602, 9.459], [0.616, 10.541, 9.584], [0.786, 3.144, 9.618], [-3.594, 8.099, 10.54], [-2.193, 12.748, 10.92], [0.411, 12.534, 10.947], [-0.604, 1.903, 10.994], [-0.518, 4.489, 10.948], [-3.509, 10.634, 10.924], [3.438, 6.398, 11.015], [-1.136, 7.946, 11.016], [-7.237, 7.417, 10.967], [-2.682, 3.386, 11.103], [-1.067, 10.54, 11.047], [-5.756, 9.447, 11.111], [3.555, 8.95, 11.146], [0.928, 6.559, 11.122], [-5.128, 6.001, 11.11], [5.632, 7.544, 11.12], [2.466, 11.11, 11.168], [2.038, 4.268, 11.174], [1.016, 9.022, 11.189], [-2.6, 5.912, 11.319], [-2.356, 9.237, 11.968], [-0.833, 13.838, 11.996], [5.333, 9.287, 12.14], [3.843, 4.628, 12.1], [0.68, 3.074, 12.137], [-0.803, 6.192, 12.165], [0.696, 10.823, 12.183], [2.272, 7.704, 12.198], [-5.477, 7.704, 12.195], [-3.89, 4.654, 12.239], [-4.085, 8.922, 13.002], [-0.551, 12.108, 13.165], [-1.064, 2.805, 13.203], [5.114, 5.881, 13.165], [0.438, 4.868, 13.183], [0.915, 14.145, 13.156], [-2.64, 10.999, 13.166], [-0.598, 9.539, 13.195], [-2.053, 7.488, 13.223], [2.554, 5.901, 13.219], [4.077, 10.544, 13.25], [4.062, 7.975, 13.254], [0.98, 1.307, 13.235], [6.596, 7.948, 13.235], [-4.172, 6.435, 13.262], [2.003, 12.08, 13.279], [0.474, 7.448, 13.277], [2.53, 3.331, 13.267], [1.993, 9.509, 13.284], [-2.083, 4.888, 13.338], [-5.444, 7.72, 14.235], [0.701, 10.79, 14.267], [3.814, 4.624, 14.246], [0.73, 3.1, 14.271], [2.267, 7.701, 14.292], [-0.812, 6.181, 14.311], [5.345, 9.247, 14.294], [-3.896, 4.644, 14.324], [-2.366, 9.259, 14.271], [-0.829, 13.868, 14.291], [-2.121, 12.612, 15.337], [-3.675, 8.029, 15.285], [2.496, 11.065, 15.391], [0.971, 6.45, 15.39], [-0.567, 1.845, 15.361], [0.428, 12.568, 15.341], [-1.105, 7.969, 15.378], [-2.629, 3.345, 15.386], [3.517, 6.409, 15.364], [-5.715, 9.501, 15.365], [5.611, 7.468, 15.369], [-3.607, 10.558, 15.349], [-5.17, 5.938, 15.383], [0.996, 9.004, 15.391], [-0.524, 4.395, 15.361], [-7.212, 7.431, 15.334], [-1.063, 10.51, 15.352], [-2.613, 5.928, 15.412], [3.554, 8.972, 15.381], [2.026, 4.356, 15.374], [-0.82, 13.865, 16.415], [-2.364, 9.252, 16.417], [-3.9, 4.639, 16.438], [2.262, 7.711, 16.444], [0.728, 3.101, 16.438], [5.338, 9.251, 16.441], [3.8, 4.632, 16.442], [-5.433, 7.72, 16.422], [0.714, 10.789, 16.441], [-0.818, 6.181, 16.444], [4.045, 7.987, 17.51], [2.507, 3.375, 17.518], [0.965, 14.15, 17.48], [-0.583, 9.537, 17.511], [-2.107, 4.914, 17.517], [6.601, 7.956, 17.496], [-2.642, 11.027, 17.513], [-4.168, 6.426, 17.502], [1.976, 9.496, 17.523], [0.444, 4.885, 17.506], [4.073, 10.543, 17.51], [2.545, 5.927, 17.514], [1.004, 1.315, 17.503], [-0.542, 12.082, 17.49], [-2.071, 7.476, 17.522], [-1.057, 2.819, 17.5], [5.097, 5.887, 17.497], [-4.129, 8.963, 17.482], [2.011, 12.052, 17.514], [0.479, 7.44, 17.522], [5.338, 9.251, 18.572], [3.802, 4.628, 18.581], [-5.43, 7.717, 18.567], [0.714, 10.783, 18.581], [-0.817, 6.179, 18.584], [-3.897, 4.64, 18.578], [2.263, 7.707, 18.588], [0.724, 3.102, 18.581], [-0.817, 13.861, 18.569], [-2.358, 9.254, 18.587], [2.504, 11.066, 19.646], [0.967, 6.448, 19.65], [-0.57, 1.839, 19.632], [-2.112, 12.599, 19.642], [-3.651, 8.011, 19.652], [-2.632, 3.347, 19.633], [3.518, 6.406, 19.657], [-5.706, 9.503, 19.642], [0.44, 12.565, 19.624], [-1.106, 7.959, 19.679], [-5.161, 5.933, 19.623], [1.008, 8.998, 19.669], [-0.536, 4.396, 19.639], [5.612, 7.462, 19.626], [-3.599, 10.547, 19.682], [-2.602, 5.904, 19.644], [3.556, 8.967, 19.648], [2.033, 4.348, 19.676], [-7.218, 7.437, 19.612], [-1.057, 10.494, 19.674]]}, "structure_relaxed_in_r2scan": {"lattice_angstrom": [[7.693, 7.693, 0.0], [-7.693, 7.693, 0.0], [4.883, -0.72, 34.78]], "species": ["B", "B", "B", "B", "B", "B", "B", "B", "B", "B", "Ni", "Ni", "Ni", "Ni", "Ni", "Ni", "Ni", "Ni", "Ni", "Ni", "Ni", "Ni", "Ni", "Ni", "Ni", "Ni", "Ni", "Ni", "Ni", "Ni", "B", "B", "B", "B", "B", "B", "B", "B", "B", "B", "Ni", "Ni", "Ni", "Ni", "Ni", "Ni", "Ni", "Ni", "Ni", "Ni", "Ni", "Ni", "Ni", "Ni", "Ni", "Ni", "Ni", "Ni", "Ni", "Ni", "Si", "Si", "Si", "Si", "Si", "Si", "Si", "Si", "Si", "Si", "Si", "Si", "Si", "Ni", "Ni", "Si", "Si", "Si", "Si", "Si", "Si", "Si", "Si", "Si", "Si", "Si", "Si", "Si", "Si", "Si", "Si", "Si", "Si", "Si", "Si", "Si", "Si", "Si", "Si", "Si", "Si", "Si", "Si", "Si", "Si", "Si", "Si", "Si", "Si", "Si", "Si", "Si", "Si", "Si", "Si", "Si", "Si", "Si", "Si", "Si", "Si", "Si", "Si", "Si", "Si", "Si", "Si", "Si", "Si", "Si", "Si", "Si", "Si", "Si", "Si", "Si", "Si", "Si", "Si", "Si", "Si", "Si", "Si", "Si", "Si", "Si", "Si", "Si", "Si", "Si", "Si", "Si", "Si", "Si", "Si", "Si", "Si", "Si", "Si", "Si", "Si", "Si", "Si", "Si", "Si", "Si", "Si", "Si", "Si", "Si", "Si", "Ni", "Ni", "Si", "Si", "Si", "Si", "Si", "Si", "Si", "Si", "Si", "Si", "Si", "Si", "Si", "Si", "Ni", "Ni", "Ni", "Ni", "Ni", "Ni", "Ni", "Ni", "Ni", "Ni", "Ni", "Ni", "Ni", "Ni", "Ni", "Ni", "Ni", "Ni", "Ni", "Ni", "B", "B", "B", "B", "B", "B", "B", "B", "B", "B", "Ni", "Ni", "Ni", "Ni", "Ni", "Ni", "Ni", "Ni", "Ni", "Ni", "Ni", "Ni", "Ni", "Ni", "Ni", "Ni", "Ni", "Ni", "Ni", "Ni", "B", "B", "B", "B", "B", "B", "B", "B", "B", "B", "Ni", "Ni", "Ni", "Ni", "Ni", "Ni", "Ni", "Ni", "Ni", "Ni", "Ni", "Ni", "Ni", "Ni", "Ni", "Ni", "Ni", "Ni", "Ni", "Ni", "B", "B", "B", "B", "B", "B", "B", "B", "B", "B", "Ni", "Ni", "Ni", "Ni", "Ni", "Ni", "Ni", "Ni", "Ni", "Ni", "Ni", "Ni", "Ni", "Ni", "Ni", "Ni", "Ni", "Ni", "Ni", "Ni", "B", "B", "B", "B", "B", "B", "B", "B", "B", "B", "Ni", "Ni", "Ni", "Ni", "Ni", "Ni", "Ni", "Ni", "Ni", "Ni", "Ni", "Ni", "Ni", "Ni", "Ni", "Ni", "Ni", "Ni", "Ni", "Ni"], "cartesian_positions_angstrom": [[3.529, 3.797, -14.094], [3.54, 11.524, -14.092], [-2.621, 8.43, -14.069], [5.066, 8.455, -14.094], [0.455, 2.287, -14.045], [0.456, 9.979, -14.1], [-1.084, 5.348, -14.056], [1.984, 6.886, -14.093], [-1.095, 13.053, -14.101], [-5.701, 6.913, -14.068], [3.785, 7.15, -13.11], [6.342, 7.163, -13.081], [1.747, 11.274, -13.054], [-4.424, 5.615, -13.051], [1.734, 8.696, -13.07], [-0.832, 11.254, -13.063], [-0.826, 8.701, -13.028], [2.279, 5.076, -13.059], [0.698, 13.348, -13.042], [3.81, 9.746, -13.04], [-4.408, 8.188, -13.034], [0.197, 6.614, -13.03], [-2.356, 6.655, -13.019], [4.797, 5.059, -13.044], [-2.915, 10.215, -12.985], [-1.323, 2.021, -12.991], [-2.379, 4.107, -12.964], [-6.969, 8.212, -12.974], [0.178, 4.055, -12.969], [2.233, 2.569, -12.969], [0.463, 10.008, -12.016], [-1.106, 13.04, -12.051], [2.002, 6.883, -12.042], [5.065, 8.453, -12.002], [3.534, 11.534, -11.958], [-5.699, 6.924, -11.954], [-2.594, 8.41, -11.927], [-1.09, 5.325, -11.912], [3.559, 3.785, -11.872], [0.439, 2.283, -11.851], [5.341, 6.63, -11.032], [3.309, 8.102, -11.012], [2.306, 12.878, -10.934], [2.21, 10.302, -10.943], [0.137, 11.786, -10.938], [-1.296, 9.654, -10.905], [0.8, 8.228, -10.911], [0.16, 14.278, -10.893], [3.217, 5.548, -10.921], [-3.925, 7.205, -10.957], [0.77, 5.639, -10.938], [-1.362, 7.023, -10.871], [4.66, 10.178, -10.819], [-2.872, 5.029, -10.748], [-5.982, 8.662, -10.831], [-0.946, 0.997, -10.81], [-2.334, 11.854, -10.856], [-3.724, 9.74, -10.748], [-0.824, 3.564, -10.823], [1.813, 3.484, -10.746], [0.41, 10.073, -9.484], [0.393, 2.201, -9.445], [3.965, 6.876, -9.237], [0.963, 13.076, -9.118], [0.239, 6.964, -9.205], [-1.46, 13.404, -9.173], [-4.311, 5.939, -9.107], [2.884, 9.223, -9.102], [2.036, 5.354, -9.015], [-2.277, 9.755, -8.891], [-4.92, 9.491, -8.903], [-1.985, 2.114, -8.897], [-1.883, 5.908, -8.812], [0.003, 15.228, -8.522], [3.731, 11.311, -8.549], [1.598, 11.311, -7.696], [-5.532, 7.529, -7.701], [5.585, 7.794, -7.604], [2.0, 3.624, -7.471], [-1.937, 11.654, -7.536], [-2.026, 7.834, -7.439], [1.975, 7.657, -7.511], [-1.809, 3.974, -7.439], [0.033, -0.014, -6.203], [0.082, 3.827, -6.093], [3.848, 11.539, -6.194], [-3.89, 7.696, -6.039], [-3.81, 11.566, -6.103], [3.839, 7.678, -6.044], [-0.024, 7.725, -6.147], [-0.063, 11.52, -6.079], [0.0, 1.923, -4.76], [0.0, 5.77, -4.76], [-3.846, 5.77, -4.76], [-3.846, 9.616, -4.76], [3.846, 5.77, -4.76], [3.846, 9.616, -4.76], [0.0, 9.616, -4.76], [0.0, 13.462, -4.76], [-5.77, 5.77, -3.4], [1.923, 1.923, -3.4], [-1.923, 1.923, -3.4], [-1.923, 5.77, -3.4], [-1.923, 9.616, -3.4], [5.77, 5.77, -3.4], [1.923, 5.77, -3.4], [1.923, 9.616, -3.4], [-5.77, 7.693, -2.04], [1.923, 3.846, -2.04], [-1.923, 3.846, -2.04], [-1.923, 7.693, -2.04], [-1.923, 11.539, -2.04], [5.77, 7.693, -2.04], [1.923, 7.693, -2.04], [1.923, 11.539, -2.04], [3.846, 11.539, -0.68], [-3.846, 7.693, -0.68], [0.0, 0.0, -0.68], [0.0, 3.846, -0.68], [0.0, 7.693, -0.68], [0.0, 11.539, -0.68], [3.846, 3.846, -0.68], [3.846, 7.693, -0.68], [-3.846, 5.77, 0.68], [-3.846, 9.616, 0.68], [0.0, 1.923, 0.68], [0.0, 5.77, 0.68], [0.0, 9.616, 0.68], [0.0, 13.462, 0.68], [3.846, 5.77, 0.68], [3.846, 9.616, 0.68], [-1.923, 1.923, 2.04], [-1.923, 5.77, 2.04], [1.923, 13.462, 2.04], [-5.77, 9.616, 2.04], [1.923, 5.77, 2.04], [1.923, 9.616, 2.04], [-1.923, 9.616, 2.04], [5.77, 5.77, 2.04], [-1.923, 3.846, 3.4], [-1.923, 7.693, 3.4], [-5.77, 7.693, 3.4], [1.923, 3.846, 3.4], [1.923, 7.693, 3.4], [1.923, 11.539, 3.4], [-1.923, 11.539, 3.4], [5.77, 7.693, 3.4], [0.0, 0.0, 4.76], [0.0, 3.846, 4.76], [-3.846, 3.846, 4.76], [-3.846, 7.693, 4.76], [3.846, 3.846, 4.76], [3.846, 7.693, 4.76], [0.0, 7.693, 4.76], [0.0, 11.539, 4.76], [-0.05, 1.923, 6.135], [0.01, 5.762, 6.1], [-3.871, 5.78, 6.065], [-3.855, 9.629, 6.065], [4.004, 5.775, 6.131], [3.806, 9.581, 6.213], [-0.013, 9.622, 6.124], [-0.041, 13.461, 6.117], [1.98, 4.991, 7.192], [1.904, 2.61, 7.295], [-5.781, 6.014, 7.41], [-1.959, 9.647, 7.458], [-2.112, 5.661, 7.586], [1.772, 9.421, 7.674], [5.787, 9.552, 7.641], [-1.598, 13.478, 7.88], [3.905, 5.766, 8.37], [-0.008, 5.801, 8.386], [-1.817, 7.747, 8.88], [-1.668, 3.76, 9.099], [-2.017, 11.373, 9.125], [-4.603, 9.722, 9.253], [6.711, 7.779, 9.158], [0.628, 7.883, 9.28], [2.077, 12.371, 9.273], [4.219, 7.788, 9.354], [3.609, 10.338, 9.389], [-3.598, 6.056, 9.428], [-5.715, 7.523, 9.364], [1.98, 5.618, 9.47], [0.61, 10.533, 9.626], [0.77, 3.156, 9.633], [-3.584, 8.084, 10.538], [-2.183, 12.737, 10.956], [0.408, 12.54, 10.978], [-0.606, 1.9, 10.986], [-0.522, 4.492, 10.986], [-3.501, 10.638, 10.924], [3.431, 6.398, 11.033], [-1.13, 7.939, 11.04], [-7.27, 7.414, 10.97], [-2.692, 3.392, 11.111], [-1.069, 10.553, 11.091], [-5.76, 9.453, 11.128], [3.556, 8.957, 11.177], [0.938, 6.556, 11.145], [-5.139, 6.002, 11.118], [5.619, 7.549, 11.138], [2.462, 11.132, 11.185], [2.037, 4.274, 11.184], [1.025, 9.019, 11.22], [-2.605, 5.925, 11.332], [-2.351, 9.234, 12.008], [-0.83, 13.846, 12.071], [5.34, 9.294, 12.178], [3.84, 4.625, 12.138], [0.684, 3.082, 12.186], [-0.802, 6.199, 12.221], [0.702, 10.817, 12.227], [2.275, 7.711, 12.237], [-5.482, 7.699, 12.21], [-3.89, 4.652, 12.274], [-4.093, 8.929, 13.02], [-0.556, 12.102, 13.196], [-1.062, 2.818, 13.204], [5.102, 5.892, 13.187], [0.451, 4.874, 13.212], [0.926, 14.142, 13.177], [-2.64, 11.004, 13.175], [-0.591, 9.532, 13.225], [-2.066, 7.489, 13.237], [2.554, 5.903, 13.23], [4.078, 10.545, 13.261], [4.058, 7.974, 13.271], [0.978, 1.301, 13.241], [6.602, 7.955, 13.245], [-4.175, 6.44, 13.268], [2.0, 12.083, 13.301], [0.478, 7.453, 13.286], [2.528, 3.331, 13.271], [1.997, 9.52, 13.305], [-2.079, 4.895, 13.332], [-5.445, 7.728, 14.259], [0.704, 10.796, 14.296], [3.813, 4.629, 14.263], [0.728, 3.1, 14.288], [2.266, 7.707, 14.31], [-0.813, 6.185, 14.313], [5.343, 9.252, 14.299], [-3.895, 4.647, 14.326], [-2.37, 9.262, 14.276], [-0.828, 13.87, 14.288], [-2.116, 12.611, 15.34], [-3.671, 8.025, 15.297], [2.504, 11.061, 15.393], [0.97, 6.446, 15.389], [-0.571, 1.842, 15.359], [0.436, 12.575, 15.355], [-1.103, 7.972, 15.377], [-2.628, 3.35, 15.382], [3.522, 6.417, 15.371], [-5.708, 9.506, 15.358], [5.606, 7.466, 15.368], [-3.615, 10.555, 15.344], [-5.172, 5.941, 15.377], [0.984, 9.006, 15.392], [-0.534, 4.397, 15.369], [-7.22, 7.438, 15.345], [-1.075, 10.518, 15.358], [-2.613, 5.93, 15.399], [3.552, 8.981, 15.383], [2.019, 4.368, 15.363], [-0.821, 13.866, 16.411], [-2.365, 9.256, 16.413], [-3.898, 4.644, 16.43], [2.261, 7.713, 16.434], [0.728, 3.104, 16.418], [5.34, 9.252, 16.426], [3.798, 4.634, 16.422], [-5.433, 7.722, 16.415], [0.714, 10.793, 16.429], [-0.818, 6.182, 16.435], [4.047, 7.987, 17.502], [2.506, 3.374, 17.493], [0.965, 14.148, 17.476], [-0.581, 9.534, 17.501], [-2.107, 4.912, 17.499], [6.599, 7.957, 17.488], [-2.641, 11.031, 17.498], [-4.165, 6.428, 17.489], [1.983, 9.498, 17.509], [0.447, 4.885, 17.5], [4.074, 10.545, 17.504], [2.54, 5.928, 17.507], [1.001, 1.316, 17.488], [-0.551, 12.084, 17.485], [-2.077, 7.479, 17.506], [-1.06, 2.822, 17.491], [5.09, 5.892, 17.486], [-4.134, 8.971, 17.482], [2.008, 12.059, 17.497], [0.476, 7.446, 17.512], [5.336, 9.255, 18.569], [3.801, 4.63, 18.572], [-5.43, 7.721, 18.554], [0.712, 10.786, 18.568], [-0.814, 6.186, 18.569], [-3.896, 4.643, 18.568], [2.262, 7.708, 18.574], [0.722, 3.106, 18.568], [-0.821, 13.865, 18.56], [-2.359, 9.257, 18.573], [2.502, 11.062, 19.615], [0.965, 6.45, 19.634], [-0.567, 1.839, 19.616], [-2.11, 12.598, 19.62], [-3.651, 8.006, 19.638], [-2.626, 3.354, 19.619], [3.525, 6.414, 19.636], [-5.705, 9.509, 19.615], [0.442, 12.572, 19.6], [-1.105, 7.968, 19.652], [-5.169, 5.938, 19.6], [0.997, 9.0, 19.639], [-0.544, 4.4, 19.621], [5.603, 7.464, 19.61], [-3.608, 10.547, 19.654], [-2.602, 5.916, 19.612], [3.546, 8.975, 19.628], [2.026, 4.356, 19.636], [-7.223, 7.447, 19.591], [-1.064, 10.504, 19.647]]}}, {"contact_face": "(110)", "contact_strains_percent": [7.0, -5.8], "area_angstrom2": 59.2, "formula": "B32Ni74Si64", "electron_barrier_eV": 0.62, "hole_barrier_eV": 0.5, "interface_energy_J_per_m2": 0.25, "depth_of_the_deepest_atom_whose_bonding_differs_from_the_bulks_angstrom": 5.4, "k_mesh": [4, 4, 1], "largest_force_eV_per_angstrom": 0.027, "relaxation_settled": true, "thickest_mixed_layer_angstrom": 1.4, "contact_atoms": 106, "contact_atoms_over_3.6_angstrom_from_the_semiconductors": 64, "structure_from_the_learned_potential": {"lattice_angstrom": [[7.693, 0.0, 0.0], [0.0, 7.693, 0.0], [-3.82, 1.673, 36.119]], "species": ["Ni", "Ni", "Ni", "Ni", "B", "B", "B", "B", "B", "B", "B", "B", "Ni", "Ni", "Ni", "Ni", "Ni", "Ni", "Ni", "Ni", "Ni", "Ni", "Ni", "Ni", "Si", "Si", "Si", "Si", "Si", "Si", "Si", "Si", "Ni", "Si", "Si", "Si", "Si", "Si", "Si", "Si", "Si", "Si", "Si", "Si", "Si", "Si", "Si", "Si", "Si", "Si", "Si", "Si", "Si", "Si", "Si", "Si", "Si", "Si", "Si", "Si", "Si", "Si", "Si", "Si", "Si", "Si", "Si", "Si", "Si", "Si", "Si", "Si", "Si", "Si", "Si", "Si", "Si", "Si", "Si", "Si", "Si", "Ni", "Si", "Si", "Si", "Si", "Si", "Si", "Si", "Si", "Ni", "Ni", "Ni", "Ni", "Ni", "Ni", "Ni", "Ni", "Ni", "Ni", "Ni", "Ni", "B", "B", "B", "B", "B", "B", "B", "B", "Ni", "Ni", "Ni", "Ni", "Ni", "Ni", "Ni", "Ni", "Ni", "Ni", "Ni", "Ni", "Ni", "Ni", "Ni", "Ni", "B", "B", "B", "B", "B", "B", "B", "B", "Ni", "Ni", "Ni", "Ni", "Ni", "Ni", "Ni", "Ni", "Ni", "Ni", "Ni", "Ni", "Ni", "Ni", "Ni", "Ni", "B", "B", "B", "B", "B", "B", "B", "B", "Ni", "Ni", "Ni", "Ni", "Ni", "Ni", "Ni", "Ni", "Ni", "Ni", "Ni", "Ni"], "cartesian_positions_angstrom": [[1.918, 0.126, -13.397], [5.773, 2.033, -13.39], [5.752, 5.878, -13.391], [1.912, 3.965, -13.382], [3.823, 4.939, -12.896], [3.832, 1.091, -12.893], [7.682, 6.84, -12.888], [7.683, 2.986, -12.886], [1.923, 5.89, -12.801], [5.781, 3.952, -12.797], [5.776, 0.107, -12.796], [1.902, 2.048, -12.795], [3.854, 3.02, -12.298], [7.673, 4.908, -12.287], [3.835, 6.858, -12.281], [7.694, 1.074, -12.26], [1.21, 6.826, -11.115], [2.647, 1.107, -11.092], [6.496, 6.872, -11.094], [5.026, 1.068, -11.078], [5.053, 4.92, -11.062], [2.651, 4.921, -11.058], [6.484, 3.0, -11.044], [1.174, 2.981, -11.029], [3.876, 3.0, -10.118], [0.017, 4.933, -10.109], [3.872, 6.855, -10.1], [-0.001, 1.095, -10.058], [2.007, 2.061, -8.913], [2.054, 5.763, -8.906], [5.725, 2.017, -8.896], [5.68, 5.74, -8.9], [0.019, 6.851, -8.73], [1.929, 0.102, -7.559], [5.76, 0.067, -7.542], [5.756, 3.877, -7.443], [1.952, 3.902, -7.442], [3.852, 3.84, -6.087], [3.839, -0.017, -6.138], [0.006, 3.862, -6.118], [0.003, -0.0, -6.156], [3.846, 5.77, -4.76], [3.846, 1.923, -4.76], [0.0, 5.77, -4.76], [0.0, 1.923, -4.76], [5.77, 1.923, -3.4], [5.77, 5.77, -3.4], [1.923, 1.923, -3.4], [1.923, 5.77, -3.4], [5.77, 3.846, -2.04], [5.77, 7.693, -2.04], [1.923, 3.846, -2.04], [1.923, 7.693, -2.04], [0.0, 0.0, -0.68], [0.0, 3.846, -0.68], [3.846, 0.0, -0.68], [3.846, 3.846, -0.68], [0.0, 1.923, 0.68], [0.0, 5.77, 0.68], [3.846, 1.923, 0.68], [3.846, 5.77, 0.68], [1.923, 5.77, 2.04], [1.923, 1.923, 2.04], [5.77, 5.77, 2.04], [5.77, 1.923, 2.04], [1.923, 7.693, 3.4], [1.923, 3.846, 3.4], [5.77, 7.693, 3.4], [5.77, 3.846, 3.4], [3.846, 3.846, 4.76], [3.846, 0.0, 4.76], [0.0, 3.846, 4.76], [0.0, 0.0, 4.76], [3.845, 5.777, 6.087], [3.854, 1.941, 6.138], [7.692, 5.754, 6.119], [7.689, 1.922, 6.155], [5.747, 5.712, 7.441], [1.943, 5.741, 7.442], [1.93, 1.854, 7.539], [5.766, 1.821, 7.556], [7.682, 2.763, 8.725], [2.023, 3.875, 8.892], [1.974, 7.601, 8.899], [5.646, 3.85, 8.905], [5.69, 7.554, 8.91], [7.688, 0.824, 10.057], [3.821, 2.758, 10.099], [-0.004, 4.682, 10.106], [3.822, 6.609, 10.117], [6.524, 6.622, 11.029], [1.215, 6.614, 11.046], [2.642, 4.69, 11.058], [5.044, 4.684, 11.056], [2.683, 0.844, 11.072], [5.062, 0.812, 11.088], [1.208, 2.73, 11.092], [6.496, 2.788, 11.109], [0.002, 0.838, 12.261], [3.861, 2.747, 12.279], [0.029, 4.697, 12.286], [3.846, 6.585, 12.297], [5.792, 7.558, 12.791], [1.916, 5.654, 12.795], [5.772, 3.716, 12.796], [1.922, 1.804, 12.792], [0.014, 6.618, 12.883], [0.016, 2.765, 12.884], [3.87, 0.819, 12.889], [3.872, 4.665, 12.893], [5.79, 5.641, 13.38], [1.929, 7.575, 13.387], [5.782, 1.791, 13.394], [1.949, 3.728, 13.389], [0.717, 5.645, 14.578], [4.565, 3.714, 14.581], [0.716, 1.797, 14.572], [4.567, 7.56, 14.58], [7.005, 7.568, 14.574], [3.156, 5.639, 14.579], [7.004, 3.72, 14.574], [3.157, 1.791, 14.572], [5.787, 5.64, 15.759], [1.939, 3.716, 15.761], [5.787, 1.794, 15.764], [1.941, 7.564, 15.761], [0.011, 6.603, 16.273], [3.858, 4.678, 16.274], [0.012, 2.756, 16.272], [3.859, 0.831, 16.272], [5.786, 7.562, 16.364], [1.938, 5.639, 16.364], [5.786, 3.717, 16.365], [1.938, 1.792, 16.363], [0.018, 0.833, 16.873], [3.864, 6.602, 16.874], [0.017, 4.68, 16.873], [3.862, 2.755, 16.873], [6.49, 6.6, 18.059], [2.643, 4.677, 18.059], [6.49, 2.754, 18.058], [2.644, 0.83, 18.059], [5.084, 0.832, 18.058], [1.238, 6.602, 18.058], [5.084, 4.679, 18.058], [1.238, 2.756, 18.058], [3.866, 6.599, 19.245], [0.019, 4.677, 19.243], [3.865, 2.753, 19.245], [0.021, 0.831, 19.244], [5.784, 7.561, 19.751], [1.939, 5.639, 19.752], [5.784, 3.716, 19.751], [1.939, 1.792, 19.753], [3.863, 0.829, 19.844], [0.018, 6.599, 19.842], [3.865, 4.675, 19.843], [0.017, 2.753, 19.844], [5.789, 1.793, 20.353], [1.944, 7.563, 20.356], [5.789, 5.639, 20.358], [1.942, 3.715, 20.356], [4.57, 7.559, 21.543], [0.724, 5.64, 21.538], [4.569, 3.712, 21.544], [0.724, 1.795, 21.545], [3.165, 1.79, 21.545], [7.008, 7.566, 21.535], [3.163, 5.635, 21.54], [7.007, 3.719, 21.538]]}, "structure_relaxed_in_r2scan": {"lattice_angstrom": [[7.693, 0.0, 0.0], [0.0, 7.693, 0.0], [-3.828, 1.683, 36.151]], "species": ["Ni", "Ni", "Ni", "Ni", "B", "B", "B", "B", "B", "B", "B", "B", "Ni", "Ni", "Ni", "Ni", "Ni", "Ni", "Ni", "Ni", "Ni", "Ni", "Ni", "Ni", "Si", "Si", "Si", "Si", "Si", "Si", "Si", "Si", "Ni", "Si", "Si", "Si", "Si", "Si", "Si", "Si", "Si", "Si", "Si", "Si", "Si", "Si", "Si", "Si", "Si", "Si", "Si", "Si", "Si", "Si", "Si", "Si", "Si", "Si", "Si", "Si", "Si", "Si", "Si", "Si", "Si", "Si", "Si", "Si", "Si", "Si", "Si", "Si", "Si", "Si", "Si", "Si", "Si", "Si", "Si", "Si", "Si", "Ni", "Si", "Si", "Si", "Si", "Si", "Si", "Si", "Si", "Ni", "Ni", "Ni", "Ni", "Ni", "Ni", "Ni", "Ni", "Ni", "Ni", "Ni", "Ni", "B", "B", "B", "B", "B", "B", "B", "B", "Ni", "Ni", "Ni", "Ni", "Ni", "Ni", "Ni", "Ni", "Ni", "Ni", "Ni", "Ni", "Ni", "Ni", "Ni", "Ni", "B", "B", "B", "B", "B", "B", "B", "B", "Ni", "Ni", "Ni", "Ni", "Ni", "Ni", "Ni", "Ni", "Ni", "Ni", "Ni", "Ni", "Ni", "Ni", "Ni", "Ni", "B", "B", "B", "B", "B", "B", "B", "B", "Ni", "Ni", "Ni", "Ni", "Ni", "Ni", "Ni", "Ni", "Ni", "Ni", "Ni", "Ni"], "cartesian_positions_angstrom": [[1.918, 0.116, -13.421], [5.771, 2.032, -13.42], [5.759, 5.878, -13.422], [1.917, 3.956, -13.409], [3.836, 4.933, -12.906], [3.838, 1.084, -12.91], [7.683, 6.832, -12.909], [7.69, 2.978, -12.903], [1.932, 5.88, -12.833], [5.763, 3.951, -12.828], [5.767, 0.108, -12.835], [1.906, 2.041, -12.828], [3.844, 3.007, -12.313], [7.678, 4.899, -12.308], [3.83, 6.847, -12.293], [7.696, 1.07, -12.293], [1.196, 6.812, -11.135], [2.648, 1.108, -11.099], [6.486, 6.854, -11.135], [5.037, 1.071, -11.108], [5.061, 4.92, -11.086], [2.648, 4.929, -11.066], [6.474, 2.982, -11.071], [1.173, 2.962, -11.043], [3.862, 3.008, -10.127], [0.014, 4.921, -10.127], [3.867, 6.854, -10.102], [-0.008, 1.079, -10.088], [1.996, 2.028, -8.928], [2.042, 5.763, -8.924], [5.711, 2.008, -8.918], [5.676, 5.759, -8.917], [0.013, 6.858, -8.764], [1.941, 0.08, -7.544], [5.75, 0.064, -7.532], [5.754, 3.881, -7.461], [1.95, 3.889, -7.46], [3.851, 3.838, -6.093], [3.841, -0.018, -6.126], [0.005, 3.864, -6.119], [0.002, 0.006, -6.155], [3.846, 5.77, -4.76], [3.846, 1.923, -4.76], [0.0, 5.77, -4.76], [0.0, 1.923, -4.76], [5.77, 1.923, -3.4], [5.77, 5.77, -3.4], [1.923, 1.923, -3.4], [1.923, 5.77, -3.4], [5.77, 3.846, -2.04], [5.77, 7.693, -2.04], [1.923, 3.846, -2.04], [1.923, 7.693, -2.04], [0.0, 0.0, -0.68], [0.0, 3.846, -0.68], [3.846, 0.0, -0.68], [3.846, 3.846, -0.68], [0.0, 1.923, 0.68], [0.0, 5.77, 0.68], [3.846, 1.923, 0.68], [3.846, 5.77, 0.68], [1.923, 5.77, 2.04], [1.923, 1.923, 2.04], [5.77, 5.77, 2.04], [5.77, 1.923, 2.04], [1.923, 7.693, 3.4], [1.923, 3.846, 3.4], [5.77, 7.693, 3.4], [5.77, 3.846, 3.4], [3.846, 3.846, 4.76], [3.846, 0.0, 4.76], [0.0, 3.846, 4.76], [0.0, 0.0, 4.76], [3.844, 5.777, 6.091], [3.852, 1.94, 6.123], [7.69, 5.752, 6.116], [7.69, 1.916, 6.153], [5.746, 5.719, 7.455], [1.941, 5.731, 7.457], [1.945, 1.852, 7.528], [5.75, 1.836, 7.54], [7.684, 2.749, 8.754], [2.02, 3.85, 8.909], [1.983, 7.603, 8.913], [5.655, 3.845, 8.918], [5.697, 7.579, 8.92], [7.699, 0.832, 10.079], [3.828, 2.749, 10.091], [-0.007, 4.684, 10.117], [3.835, 6.594, 10.117], [6.526, 6.638, 11.034], [1.225, 6.624, 11.062], [2.635, 4.683, 11.075], [5.049, 4.674, 11.057], [2.665, 0.839, 11.096], [5.054, 0.801, 11.088], [1.213, 2.747, 11.125], [6.504, 2.792, 11.124], [0.003, 0.84, 12.282], [3.87, 2.755, 12.282], [0.022, 4.703, 12.297], [3.855, 6.596, 12.302], [5.794, 7.56, 12.817], [1.936, 5.651, 12.818], [5.767, 3.721, 12.821], [1.934, 1.8, 12.822], [0.01, 6.623, 12.892], [0.017, 2.769, 12.897], [3.862, 0.825, 12.898], [3.863, 4.668, 12.894], [5.782, 5.645, 13.397], [1.929, 7.57, 13.408], [5.78, 1.792, 13.409], [1.941, 3.723, 13.41], [0.714, 5.643, 14.587], [4.56, 3.715, 14.593], [0.709, 1.793, 14.588], [4.561, 7.563, 14.592], [7.0, 7.57, 14.589], [3.156, 5.648, 14.588], [7.0, 3.726, 14.586], [3.156, 1.803, 14.584], [5.782, 5.642, 15.776], [1.936, 3.718, 15.772], [5.784, 1.796, 15.781], [1.937, 7.565, 15.773], [0.015, 6.603, 16.293], [3.853, 4.682, 16.296], [0.016, 2.758, 16.294], [3.854, 0.835, 16.294], [5.781, 7.565, 16.369], [1.941, 5.641, 16.371], [5.782, 3.719, 16.37], [1.937, 1.794, 16.371], [0.013, 0.832, 16.882], [3.862, 6.604, 16.886], [0.014, 4.681, 16.881], [3.86, 2.757, 16.884], [6.487, 6.597, 18.068], [2.637, 4.672, 18.07], [6.489, 2.75, 18.068], [2.635, 0.824, 18.07], [5.078, 0.839, 18.068], [1.236, 6.61, 18.066], [5.08, 4.685, 18.068], [1.238, 2.765, 18.066], [3.86, 6.602, 19.255], [0.011, 4.678, 19.25], [3.861, 2.757, 19.254], [0.014, 0.833, 19.252], [5.784, 7.564, 19.766], [1.932, 5.641, 19.765], [5.786, 3.718, 19.768], [1.936, 1.795, 19.765], [3.858, 0.832, 19.842], [0.02, 6.601, 19.841], [3.858, 4.679, 19.843], [0.019, 2.755, 19.842], [5.783, 1.793, 20.356], [1.938, 7.565, 20.364], [5.784, 5.641, 20.36], [1.936, 3.718, 20.364], [4.565, 7.557, 21.551], [0.716, 5.636, 21.55], [4.566, 3.714, 21.549], [0.717, 1.788, 21.553], [3.164, 1.798, 21.55], [7.005, 7.569, 21.544], [3.158, 5.641, 21.551], [7.004, 3.72, 21.546]]}}], "notes_on_the_results": {"notes": ["the search could add or remove atoms at the chemical potentials given, as if from a reservoir, and the interface energy includes what that gained; had the two crystals been their only source, with pure elements left over, the same cells would give 0.85 J/m², or less if those elements reacted in turn"]}, "run_times": ["structure search with the learned potential PET-MAD, 3 runs (156 to 327 atoms): 764 to 1,483 s each on 16 vCPUs (AMD EPYC).", "r²SCAN relaxation in our DFT code (327 atoms): 263 s on 60 vCPUs (AMD EPYC).", "r²SCAN single point in our DFT code (327 atoms): 2,529 s on 60 vCPUs (AMD EPYC).", "r²SCAN relaxation in our DFT code (170 atoms): 157 s on 16 vCPUs (AMD EPYC).", "r²SCAN single point in our DFT code (170 atoms): 295 s on 16 vCPUs (AMD EPYC)."]}